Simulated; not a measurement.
{"formula": "YIn7", "space_group": "Fm-3m", "property": "electric field gradients and quadrupole couplings", "method": {"name": "r²SCAN", "program": "dft", "known_error": "In our tests on 74 crystals, 83 quadrupole couplings of various elements lay typically 10% from the measured ones, and within 25% four times in five, though small ones can be far off."}, "notes": ["The gradients are for atoms at rest. Vzz is the tensor's principal value of largest size. A coupling is the size of eQVzz/h, for the isotope's tabulated quadrupole moment Q (Stone, IAEA, INDC(NDS)-0833, 2021). A site's number counts its element's sites in the structure's order.", "Spin–orbit coupling is left out, which can move the gradients at and beside In. In our tests it moved some heavy elements' by next to nothing, and Bi's in Bi₂Se₃ by over half."], "caution": "Some of these results are doubtful; see the notes after them.", "values": {"sites": {"Y": {"Vzz_1e21_V_per_m2": 0.0}, "In1": {"Vzz_1e21_V_per_m2": 0.0}, "In2": {"Vzz_1e21_V_per_m2": -10.2, "asymmetry": 0.09, "Vzz_axis": "along ⟨110⟩ (towards a neighbouring Y)", "isotope": "115In", "quadrupole_coupling_size_MHz": 191, "highest_NQR_line_MHz": 31.9}}}, "structure": {"cell": {"a": 9.37}, "sites": [["Y", "4a", 0, 0, 0], ["In", "4b", 0.5, 0.5, 0.5], ["In", "24d", 0, 0.25, 0.25]], "relaxed_in": "r²SCAN", "starting_structure": "a calculated one from the Alexandria database"}, "ground_state": {"method": "r²SCAN", "program": "dft", "energy_above_hull_meV_per_atom": 43, "magnetic_order": "none"}, "notes_on_the_results": {"notes": ["By Löwdin's projections, In2's p orbital along the axis of Vzz holds 0.73 electrons, and the two across it 0.57 each on average. These counts move charge from anions to cations, so they compare only between sites with like neighbours, and to about 0.03 electron. In our tests an imbalance of under 0.2 electron followed the gradient poorly."]}, "run_times": {"this_property": ["r²SCAN single point with electric field gradients, 2 runs (8 atoms): 13 s (1,024 k-points) and 15 s (2,000 k-points) on 4 vCPUs (AMD EPYC).", "r²SCAN single point (8 atoms, 432 k-points): 9 s on 4 vCPUs (AMD EPYC).", "Together these used 2.5 vCPU-minutes."]}}